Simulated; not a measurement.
{"material": "amorphous Mo₇₂Al₂₈", "nominal_atomic_percent": {"Al": 28.0, "Mo": 72.0}, "how_its_cells_were_made": "The learned potential PET-MAD-S 1.6 cooled 6 melts of about 100 atoms (starting temperature 2300 to 2600 K) at 26 to 87 K/ps, with its pressure corrected to DFT's, to 45% of their starting temperature, and then to 300 K in a few ps. VASP, in r²SCAN at one k-point, without spin, then relaxed each glass's atoms and volume at 0 K. So fast a quench leaves more disorder than a real glass has, and the composition may really crystallise or unmix.", "cell": "Number 3 of 6. One cell's values scatter about the glass's.", "atoms_in_the_cell": {"Al": 28, "Mo": 72}, "structure": {"method": "A learned potential's quench, relaxed in r²SCAN by VASP.", "cubic_cell_side_angstrom": 11.618, "positions_angstrom": {"Al": [[8.47, 3.12, 4.91], [0.65, 8.62, 9.82], [5.14, 1.85, 8.84], [7.52, 8.54, 2.7], [5.1, 9.43, 10.05], [2.84, 1.2, 9.99], [10.95, 5.31, 2.29], [3.29, 2.74, 4.36], [1.81, 8.41, 0.67], [10.57, 1.27, 4.28], [4.25, 9.3, 0.99], [7.55, 8.71, 9.64], [8.86, 8.67, 0.57], [6.82, 4.87, 5.89], [7.28, 1.36, 1.14], [3.62, 5.67, 8.67], [8.77, 4.4, 8.88], [7.59, 6.78, 7.76], [10.82, 9.6, 7.63], [11.47, 6.51, 4.89], [0.69, 1.61, 8.32], [3.11, 10.03, 5.99], [3.62, 6.82, 2.09], [5.92, 0.3, 6.55], [0.51, 7.21, 7.35], [6.23, 6.25, 2.84], [9.8, 10.26, 4.97], [10.29, 2.55, 9.78]], "Mo": [[1.57, 5.31, 0.89], [1.94, 0.45, 4.05], [10.14, 8.18, 3.1], [1.55, 10.68, 8.24], [0.19, 10.38, 3.28], [3.46, 4.56, 11.04], [9.85, 0.3, 8.54], [0.36, 0.43, 10.72], [4.81, 1.53, 2.31], [2.24, 5.29, 6.55], [2.53, 11.31, 1.4], [0.34, 0.05, 6.14], [9.54, 0.68, 11.59], [6.99, 11.27, 8.89], [8.8, 5.69, 3.89], [5.04, 0.26, 11.23], [1.23, 3.28, 10.4], [4.57, 11.52, 4.3], [5.96, 10.75, 2.28], [4.97, 6.63, 6.75], [2.69, 3.39, 8.36], [11.32, 9.93, 0.67], [7.59, 1.77, 10.05], [4.99, 8.4, 4.06], [1.16, 2.71, 5.9], [2.5, 2.21, 0.89], [3.5, 7.34, 10.79], [9.83, 9.93, 10.05], [10.17, 2.53, 6.97], [4.58, 3.62, 6.76], [11.16, 2.98, 0.64], [7.12, 7.48, 5.22], [9.38, 2.77, 2.39], [11.52, 4.44, 8.12], [10.0, 7.15, 8.96], [0.6, 9.07, 5.42], [9.43, 5.24, 6.44], [6.29, 7.84, 0.44], [4.18, 4.16, 2.26], [8.23, 9.61, 7.23], [8.28, 3.68, 11.56], [7.13, 10.03, 4.79], [8.09, 6.33, 10.49], [9.06, 11.03, 2.35], [9.62, 7.79, 6.1], [8.51, 6.1, 1.4], [2.62, 10.23, 10.66], [5.85, 5.34, 0.35], [3.14, 1.14, 6.72], [6.85, 3.63, 2.6], [0.91, 7.53, 2.78], [8.56, 0.62, 6.16], [10.95, 4.02, 4.75], [7.19, 10.57, 11.53], [5.82, 2.47, 4.9], [2.66, 7.41, 5.13], [5.6, 6.96, 9.43], [5.43, 2.86, 11.57], [1.9, 5.15, 3.86], [3.0, 8.27, 8.23], [2.75, 9.38, 3.32], [10.98, 7.29, 0.21], [5.71, 9.07, 7.25], [7.43, 2.54, 7.43], [4.5, 5.3, 4.52], [10.62, 5.02, 10.86], [0.96, 3.04, 2.93], [7.48, 0.9, 3.72], [6.05, 4.37, 9.21], [1.21, 6.02, 9.61], [4.1, 11.04, 8.34], [0.05, 0.83, 1.83]]}}, "density": {"method": "The volume that VASP's r²SCAN gave after the learned potential's quench.", "known_error": "Against 31 measured amorphous metals it was 3% high on average, and its root-mean-square error in a change was 9%.", "g_per_cm3": 8.11}, "resistivity": {"method": "Calculated by the Kubo–Greenwood formula, in r²SCAN without spin, by our plane-wave PAW DFT code, at 500 eV on a shifted 3×3×3 mesh. The formula's delta function is broadened to a half-width of 0.1 eV at 1/e of its height. The conductivity is averaged over the axes. The structure is VASP's relaxed one, with no thermal motion, so the temperature enters only by the Fermi function. Spin–orbit coupling, localisation beyond the cell, and a real sample's impurities, voids and surfaces are left out.", "known_error": "It narrowly missed our bar on 93 measured amorphous metals with under 40% of Mn, Fe and Co. It was about 10% low on average, and the root-mean-square error of the logarithm was 26% (32% among films), against 53% for one constant. By a split made afterwards, the 71 that are based on transition metals give 21% against 28%, with 83% of clearly different pairs in the right order, where our bar is 85%. All ten that measure over 300 µΩ cm came out at 0.4 to 0.7 of that. Only one of the 93 held nitrogen, and none was a boride or phosphide of an early transition metal.", "cautions": ["Some of these results are doubtful; see the notes after them."], "at_300_k_microohm_cm": 153.0, "at_other_broadenings_microohm_cm": {"0.05 eV": 152.0, "0.2 eV": 147.0, "0.4 eV": 136.0}, "notes_on_the_results": {"cautions": ["In this cell, the program found no broadening at which the conductivity is level at 300 K.", "Among the checked alloys that were calculated at 100 to 200 µΩ cm, one constant did as well as this method (22%), so a small difference from another such alloy may not be real."]}}, "density_of_states": {"method": "Our sums over the same levels, in r²SCAN without spin, by our plane-wave PAW DFT code, each broadened by exp(−x²/s²) with s = 0.15 eV, and counting both spins.", "known_error": "It wasn't checked against measurements. A measured Sommerfeld coefficient is larger than the bare one, by the electrons' coupling to vibrations and spins.", "at_the_fermi_level_per_ev_and_atom": 0.65}, "run_times": ["r²SCAN ground state and Kubo–Greenwood sums in our DFT code (100 atoms): 212 s on 16 vCPUs (AMD EPYC)."]}